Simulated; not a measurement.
{"formula": "BaPd2In2Ga", "space_group": "P4/mmm", "property": "plasma frequency and Fermi velocity", "method": {"name": "r²SCAN", "program": "The DFT code and BoltzTraP2 26.3.1", "known_error": "In our tests on 28 metals, its plasma frequencies missed the measured ones by 13% in the median and were mostly too high, most of all in the magnets Fe and FeSn, at 1.7 and 2.6 times the measured."}, "notes": ["BoltzTraP2 interpolated the bands from 144 irreducible k-points. The sums over the Fermi surface are at 300 K, without spin–orbit coupling. The plasma frequency is Drude's, unscreened. All electrons are taken to have one mean free path λ, which isn't calculated. Correlations that make electrons heavier are left out."], "structure": {"cell": {"a": 4.783, "c": 6.389}, "sites": [["Ba", "1a", 0, 0, 0], ["Pd", "2e", 0, 0.5, 0.5], ["In", "2h", 0.5, 0.5, 0.2558], ["Ga", "1b", 0, 0, 0.5]], "relaxed_in": "r²SCAN", "starting_structure": "a calculated one from the Alexandria database"}, "values": {"plasma_frequency_eV": 4.15, "rms_fermi_velocity_1e5_m_per_s": 6.68, "resistivity_times_mean_free_path_1e-16_ohm_m2": 20.7, "lowest_plasma_frequency_eV": 2.67, "highest_plasma_frequency_eV": 4.72, "resistivity_times_mean_free_path_along_best_axis_1e-16_ohm_m2": 15.9, "resistivity_times_mean_free_path_along_worst_axis_1e-16_ohm_m2": 51.5}, "ground_state": {"method": "r²SCAN", "program": "dft", "energy_above_hull_meV_per_atom": 98, "magnetic_order": "none"}, "notes_on_the_results": {"notes": ["The plasma frequency is 4.72 eV in the ab plane and 2.67 along c, with a root mean square of 4.15. On their own k-mesh, these sums have 0.36 states per eV and atom at the Fermi level.", "The resistivity times λ is 15.9 × 10⁻¹⁶ Ω m² in the ab plane and 51.5 along c, with a harmonic mean of 20.7."]}, "run_times": {"this_property": ["r²SCAN single point with band energies, 2 runs (6 atoms, 294 k-points): 24 s (bands at 60 k-points) and 25 s (bands at 144 k-points) on 4 vCPUs (Intel Xeon).", "r²SCAN single point with band energies (6 atoms, 294 k-points, bands at 320 k-points): 15 s on 16 vCPUs (Intel Xeon).", "BoltzTraP2, band interpolation and Boltzmann transport, 2 runs (6 atoms, 4 bands): 6 s (60 irreducible k-points) and 7 s (144 irreducible k-points) on 4 vCPUs (AMD EPYC).", "Together these used 8.1 vCPU-minutes."]}}